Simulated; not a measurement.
{"formula": "Y2CuFeO6", "space_group": "P2_1/c", "property": "infrared spectrum", "method": {"name": "r²SCAN+U (U = 2.5 eV on Fe), from the harmonic vibrations at Γ and the Born charges, with those charges from Berry phases, and with the electronic permittivity in HSE06", "program": "dft", "known_error": "In our tests of r²SCAN on 200 measured infrared and Raman lines of 41 crystals, half of the frequencies were within 1.6% and nine in ten within 7%, soft ones worst, but no intensity was compared with a measurement; none of those tests was on a magnet."}, "notes": ["In our tests HSE06's electronic permittivity was 5% below the measured one in MnO, and 7 to 25% below PBEsol+U's in four oxides.", "By symmetry, the optical modes are 12Ag + 12Bg, seen in Raman spectra alone; and 17Au + 16Bu, seen in infrared spectra alone.", "Only a few kinds of bond are examined in naming a mode's motion, so it may also stretch others.", "The lines are at their harmonic, transverse frequencies. Stability away from Γ wasn't calculated. Intensities are areas, averaged over directions and for a mole of the formula as it's written. A relative one has the largest as 100, and is null where symmetry forbids the line. Brackets give the direction of the field that is absorbed. Only the main shares of the kinetic energy are given.", "The remaining notes are on the crystal's structure and ground state.", "r²SCAN binds monovalent Cu in oxides too weakly against divalent Cu and the metal, by about 0.1 eV for each Cu atom in our test against measurement. So it makes Cu₂O unstable against CuO and Cu, though the real one is stable.", "r²SCAN+U can choose the wrong magnetic order, or give one to a crystal that really has none."], "caution": "Some of these results are doubtful; see the notes after them.", "structure": {"cell": {"a": 5.246, "b": 5.57, "c": 9.153, "beta": 124.63}, "sites": [["Y", "4e", 0.2309, 0.0713, 0.7497], ["Cu", "2a", 0, 0, 0], ["Fe", "2d", 0.5, 0, 0.5], ["O", "4e", 0.1411, 0.1955, 0.4463], ["O", "4e", 0.2523, 0.6984, 0.445], ["O", "4e", 0.3563, 0.0351, 0.25]], "relaxed_in": "r²SCAN+U (U = 2.5 eV on Fe)", "starting_structure": "a calculated one from the Alexandria database"}, "values": {"infrared_active_lines": 33, "strongest_line_cm-1": 345, "its_intensity_km_per_mol": 1497, "total_intensity_km_per_mol": 9862, "highest_polar_longitudinal_frequency_cm-1": 632, "lines": [{"frequency_cm-1": 101, "symmetry": "Au (∥ b)", "relative_intensity": 0, "raman_active": false, "kinetic_energy": "Y 67%, O 17%"}, {"frequency_cm-1": 136, "symmetry": "Au (∥ b)", "relative_intensity": 0, "raman_active": false, "kinetic_energy": "Y 69%, Fe 19%"}, {"frequency_cm-1": 140, "symmetry": "Bg", "relative_intensity": null, "raman_active": true, "kinetic_energy": "Y 94%"}, {"frequency_cm-1": 146, "symmetry": "Ag", "relative_intensity": null, "raman_active": true, "kinetic_energy": "Y 93%"}, {"frequency_cm-1": 152, "symmetry": "Bu (⊥ b)", "relative_intensity": 0, "raman_active": false, "kinetic_energy": "Y 64%, Fe 25%"}, {"frequency_cm-1": 167, "symmetry": "Ag", "relative_intensity": null, "raman_active": true, "kinetic_energy": "Y 92%"}, {"frequency_cm-1": 173, "symmetry": "Bu (⊥ b)", "relative_intensity": 6, "raman_active": false, "kinetic_energy": "Cu 43%, O 32%, Fe 22%"}, {"frequency_cm-1": 176, "symmetry": "Au (∥ b)", "relative_intensity": 0, "raman_active": false, "kinetic_energy": "Cu 33%, Y 25%, O 22%"}, {"frequency_cm-1": 177, "symmetry": "Ag", "relative_intensity": null, "raman_active": true, "kinetic_energy": "Y 81%, O 19%"}, {"frequency_cm-1": 181, "symmetry": "Bg", "relative_intensity": null, "raman_active": true, "kinetic_energy": "Y 69%, O 31%"}, {"frequency_cm-1": 185, "symmetry": "Bu (⊥ b)", "relative_intensity": 25, "raman_active": false, "kinetic_energy": "Y 46%, Cu 21%, O 19%"}, {"frequency_cm-1": 196, "symmetry": "Bu (⊥ b)", "relative_intensity": 29, "raman_active": false, "kinetic_energy": "Y 50%, O 22%, Cu 18%"}, {"frequency_cm-1": 212, "symmetry": "Au (∥ b)", "relative_intensity": 0, "raman_active": false, "kinetic_energy": "Cu 49%, Fe 40%"}, {"frequency_cm-1": 214, "symmetry": "Bg", "relative_intensity": null, "raman_active": true, "kinetic_energy": "Y 95%"}, {"frequency_cm-1": 218, "symmetry": "Au (∥ b)", "relative_intensity": 8, "raman_active": false, "kinetic_energy": "Y 44%, Cu 36%"}, {"frequency_cm-1": 255, "symmetry": "Au (∥ b)", "relative_intensity": 21, "raman_active": false, "kinetic_energy": "O 34%, Cu 33%, Fe 31%"}, {"frequency_cm-1": 266, "symmetry": "Bg", "relative_intensity": null, "raman_active": true, "kinetic_energy": "O 82%, Y 18%"}, {"frequency_cm-1": 268, "symmetry": "Au (∥ b)", "relative_intensity": 1, "raman_active": false, "kinetic_energy": "O 69%, Cu 17%"}, {"frequency_cm-1": 274, "symmetry": "Bu (⊥ b)", "relative_intensity": 28, "raman_active": false, "kinetic_energy": "Fe 49%, Cu 36%"}, {"frequency_cm-1": 276, "symmetry": "Ag", "relative_intensity": null, "raman_active": true, "kinetic_energy": "O 80%, Y 20%"}, {"frequency_cm-1": 287, "symmetry": "Bu (⊥ b)", "relative_intensity": 20, "raman_active": false, "kinetic_energy": "Fe 49%, Cu 37%"}, {"frequency_cm-1": 297, "symmetry": "Au (∥ b)", "relative_intensity": 2, "raman_active": false, "kinetic_energy": "O 42%, Fe 29%, Cu 23%"}, {"frequency_cm-1": 304, "symmetry": "Bu (⊥ b)", "relative_intensity": 34, "raman_active": false, "kinetic_energy": "O 63%, Cu 19%"}, {"frequency_cm-1": 306, "symmetry": "Au (∥ b)", "relative_intensity": 0, "raman_active": false, "kinetic_energy": "Fe 39%, O 26%, Y 19%"}, {"frequency_cm-1": 310, "symmetry": "Bg", "relative_intensity": null, "raman_active": true, "kinetic_energy": "O 96%"}, {"frequency_cm-1": 312, "symmetry": "Bu (⊥ b)", "relative_intensity": 12, "raman_active": false, "kinetic_energy": "O 43%, Cu 39%"}, {"frequency_cm-1": 320, "symmetry": "Ag", "relative_intensity": null, "raman_active": true, "kinetic_energy": "O 93%"}, {"frequency_cm-1": 329, "symmetry": "Ag", "relative_intensity": null, "raman_active": true, "kinetic_energy": "O 99%"}, {"frequency_cm-1": 339, "symmetry": "Au (∥ b)", "relative_intensity": 34, "raman_active": false, "kinetic_energy": "O 54%, Fe 23%"}, {"frequency_cm-1": 339, "symmetry": "Bu (⊥ b)", "relative_intensity": 21, "raman_active": false, "kinetic_energy": "O 65%, Fe 21%"}, {"frequency_cm-1": 345, "symmetry": "Au (∥ b)", "relative_intensity": 100, "raman_active": false, "kinetic_energy": "O 59%, Cu 22%, Fe 16%"}, {"frequency_cm-1": 358, "symmetry": "Bg", "relative_intensity": null, "raman_active": true, "kinetic_energy": "O 97%"}, {"frequency_cm-1": 362, "symmetry": "Bg", "relative_intensity": null, "raman_active": true, "kinetic_energy": "O 91%"}, {"frequency_cm-1": 363, "symmetry": "Bu (⊥ b)", "relative_intensity": 25, "raman_active": false, "kinetic_energy": "Fe 36%, O 30%, Cu 24%"}, {"frequency_cm-1": 377, "symmetry": "Au (∥ b)", "relative_intensity": 0, "raman_active": false, "kinetic_energy": "O 78%"}, {"frequency_cm-1": 379, "symmetry": "Bu (⊥ b)", "relative_intensity": 81, "raman_active": false, "kinetic_energy": "O 82%"}, {"frequency_cm-1": 407, "symmetry": "Ag", "relative_intensity": null, "raman_active": true, "kinetic_energy": "O 100%", "motion": "stretches Fe–O and Cu–O"}, {"frequency_cm-1": 410, "symmetry": "Ag", "relative_intensity": null, "raman_active": true, "kinetic_energy": "O 96%"}, {"frequency_cm-1": 416, "symmetry": "Bg", "relative_intensity": null, "raman_active": true, "kinetic_energy": "O 98%", "motion": "stretches Fe–O and Cu–O"}, {"frequency_cm-1": 418, "symmetry": "Bu (⊥ b)", "relative_intensity": 63, "raman_active": false, "kinetic_energy": "O 84%"}, {"frequency_cm-1": 425, "symmetry": "Ag", "relative_intensity": null, "raman_active": true, "kinetic_energy": "O 100%", "motion": "stretches Cu–O and Fe–O"}, {"frequency_cm-1": 442, "symmetry": "Au (∥ b)", "relative_intensity": 43, "raman_active": false, "kinetic_energy": "O 88%"}, {"frequency_cm-1": 463, "symmetry": "Ag", "relative_intensity": null, "raman_active": true, "kinetic_energy": "O 100%"}, {"frequency_cm-1": 487, "symmetry": "Bg", "relative_intensity": null, "raman_active": true, "kinetic_energy": "O 98%"}, {"frequency_cm-1": 488, "symmetry": "Ag", "relative_intensity": null, "raman_active": true, "kinetic_energy": "O 100%"}, {"frequency_cm-1": 494, "symmetry": "Bu (⊥ b)", "relative_intensity": 6, "raman_active": false, "kinetic_energy": "O 96%"}, {"frequency_cm-1": 509, "symmetry": "Bu (⊥ b)", "relative_intensity": 2, "raman_active": false, "kinetic_energy": "O 97%", "motion": "stretches Fe–O and Cu–O"}, {"frequency_cm-1": 511, "symmetry": "Au (∥ b)", "relative_intensity": 11, "raman_active": false, "kinetic_energy": "O 90%", "motion": "stretches Cu–O"}, {"frequency_cm-1": 514, "symmetry": "Au (∥ b)", "relative_intensity": 10, "raman_active": false, "kinetic_energy": "O 90%", "motion": "stretches Fe–O"}, {"frequency_cm-1": 529, "symmetry": "Bg", "relative_intensity": null, "raman_active": true, "kinetic_energy": "O 100%"}, {"frequency_cm-1": 532, "symmetry": "Au (∥ b)", "relative_intensity": 10, "raman_active": false, "kinetic_energy": "O 94%", "motion": "stretches Fe–O and Cu–O"}, {"frequency_cm-1": 537, "symmetry": "Au (∥ b)", "relative_intensity": 1, "raman_active": false, "kinetic_energy": "O 94%", "motion": "stretches Cu–O and Fe–O"}, {"frequency_cm-1": 542, "symmetry": "Bg", "relative_intensity": null, "raman_active": true, "kinetic_energy": "O 98%", "motion": "stretches Fe–O"}, {"frequency_cm-1": 551, "symmetry": "Bu (⊥ b)", "relative_intensity": 25, "raman_active": false, "kinetic_energy": "O 96%", "motion": "stretches Fe–O and Cu–O"}, {"frequency_cm-1": 553, "symmetry": "Bu (⊥ b)", "relative_intensity": 38, "raman_active": false, "kinetic_energy": "O 95%", "motion": "stretches Cu–O and Fe–O"}, {"frequency_cm-1": 558, "symmetry": "Bg", "relative_intensity": null, "raman_active": true, "kinetic_energy": "O 98%", "motion": "stretches Cu–O"}, {"frequency_cm-1": 587, "symmetry": "Ag", "relative_intensity": null, "raman_active": true, "kinetic_energy": "O 100%", "motion": "stretches Fe–O and Cu–O"}]}, "ground_state": {"method": "r²SCAN+U", "program": "dft", "energy_above_hull_meV_per_atom": 8, "magnetic_order": "ferrimagnetic"}, "notes_on_the_results": {"notes": ["The second strongest line, at 379 cm⁻¹, is 81% as strong as the strongest, so a small error could make them change places.", "The Born charges, as means over directions and each element's atoms, are 3.87 for Y, 2.42 for Cu, 4.79 for Fe and −2.49 for O. A line's dipole needn't follow from the mean Born charges, since their principal values run from −3.58 to −1.74 for O.", "The remaining notes are on the crystal's structure and ground state.", "The crystal has moments on Cu, which has no U, and in our tests on such compounds the gap in r²SCAN+U was typically a third of HSE06's."]}, "run_times": {"this_property": ["r²SCAN+U finite-difference Γ-point phonons with their ground state (20 atoms, 96 k-points, spin-polarised): 7.0 min on 16 vCPUs (AMD EPYC).", "r²SCAN+U single point with Berry-phase polarisation, 31 runs (20 atoms, 245 k-points, spin-polarised): 19 to 92 s each on 16 vCPUs (AMD EPYC), summing to 29 min.", "HSE06 single point (20 atoms, 36 k-points, spin-polarised): 45 s on 16 vCPUs (AMD EPYC).", "HSE06 DFPT permittivity and Born charges with their ground state (20 atoms, 36 k-points, further k-points of its own for the field's response, spin-polarised): 6.6 min on 32 vCPUs (AMD EPYC).", "Together these used 13 vCPU-hours."]}}